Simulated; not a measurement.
{"formula": "Rb4MgAs2", "space_group": "R-3m", "property": "effective masses", "method": {"name": "r²SCAN+rVV10 without spin–orbit coupling or phonons, as the bare bands' conductivity masses, averaged over each edge's carriers at 300 K", "program": "The DFT code and BoltzTraP2 26.3.1", "known_error": "We have no test on bands as narrow as its holes', whose masses depend strongly on the functional, and whose real carriers often hop as small polarons, while in our tests the electrons' masses of 12 semiconductors were 8% off HSE06's."}, "notes": ["A carrier's mass is the harmonic mean over directions.", "The distance to the next band is the least at one k-point, among the states within 0.1 eV of the edge.", "Coordinates of k are in the reciprocal axes of the conventional cell."], "caution": "The crystal's structure or ground state is in some doubt; see the notes after the results.", "values": {"electron_mass_mₑ": 0.24, "electron_density_of_states_mass_mₑ": 0.23, "effective_density_of_conduction_states_at_300_K_per_cm3": 2.8e+18, "conduction_bottom_at": "Γ", "distance_to_the_next_conduction_band_eV": 2.28, "hole_mass_mₑ": 3.3, "hole_masses_by_direction_mₑ": {"in the ab plane": 2.4, "along c": 14}, "hole_density_of_states_mass_mₑ": 7.2, "effective_density_of_valence_states_at_300_K_per_cm3": 4.9e+20, "valence_top_at": "zone-boundary point k = (0.5, 0, 0.5)", "distance_to_the_next_valence_band_eV": 0.19}, "structure": {"cell": {"a": 6.062, "c": 28.176}, "sites": [["Rb", "6c", 0, 0, 0.2094], ["Rb", "6c", 0, 0, 0.394], ["Mg", "3a", 0, 0, 0], ["As", "6c", 0, 0, 0.0871]], "relaxed_in": "r²SCAN+rVV10", "starting_structure": "a calculated one from the Alexandria database"}, "ground_state": {"method": "r²SCAN+rVV10", "program": "dft", "energy_above_hull_meV_per_atom": 78, "magnetic_order": "none"}, "notes_on_the_results": {"notes": ["The remaining notes are on the crystal's structure and ground state.", "At its size, the gap in r²SCAN+rVV10 is typically 20 to 40% too narrow, by our tests, and can be under half the real one."]}, "run_times": {"this_property": ["r²SCAN+rVV10 single point with band energies, 2 runs (7 atoms, 108 k-points): 14 s (bands at 28 k-points) and 15 s (bands at 34 k-points) on 4 vCPUs (Intel Xeon).", "r²SCAN+rVV10 single point with band energies, 4 runs (7 atoms, 108 k-points): from 9 s (bands at 173 k-points) to 18 s (bands at 320 k-points) on 16 vCPUs (Intel Xeon), summing to 51 s.", "BoltzTraP2, band interpolation and Boltzmann transport (7 atoms, 5 bands, 266 irreducible k-points): 6 s on 4 vCPUs (AMD EPYC).", "Together these used 16 vCPU-minutes."]}}